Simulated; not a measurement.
{"formula": "ZnCoTeO6", "space_group": "P-31c", "property": "dielectric response", "method": {"name": "r²SCAN+U (U = 2.3 eV on Co) finite displacements for the vibrations and the Born charges, by forces and Berry phases, and HSE06 perturbation theory for the electronic permittivity, at 0 K, in its magnetic order and averaged over that order's domains", "program": "dft", "known_error": "In our tests of this method on magnetic insulators in which HSE06 gave a value, most of them with a U, the electronic permittivity was typically 5% from the measured one (12 crystals, whose mean errors reached 10%), and the static one typically 7% (15, many measured at room temperature, whose mean errors reached 21%)."}, "notes": ["Perturbation theory here doesn't take r²SCAN with spin, so the electronic permittivity is HSE06's, on the same structure.", "The indices and the reflectance, at normal incidence, hold well below the gap and above the vibrations, and the polarisability is by Clausius and Mossotti's relation. A single permittivity is a mean over directions, and the single index and the reflectance follow from the mean electronic permittivity. The principal indices are listed lowest first, and the birefringence is their spread.", "Tensors have x along a and y in the plane of a and b, and a Born tensor is that of the atom at its site's listed position, with a row for each direction of the field.", "The listed frequencies are harmonic, at Γ and transverse, with each degenerate set given once. Stability away from Γ wasn't calculated.", "The values leave out spin–orbit coupling.", "The remaining notes are on the crystal's structure and ground state.", "In our tests on oxides, the gap in r²SCAN with a U missed measured ones by 0.5 eV on average, and was about as often too wide as too narrow.", "r²SCAN+U can choose the wrong magnetic order, or give one to a crystal that really has none."], "caution": "Some of these results are doubtful; see the notes after them.", "values": {"static_permittivity": 13.9, "electronic_permittivity": 5.36, "ionic_permittivity": 8.55, "refractive_index": 2.32, "principal_refractive_indices": [2.01, 2.454, 2.454], "birefringence": 0.444, "reflectance_below_the_gap": 0.157, "electronic_polarisability_Å3_per_formula_unit": 13.4, "static_permittivity_tensor": [[15.0, 0, 0], [0, 15.0, 0], [0, 0, 11.7]], "electronic_permittivity_tensor": [[6.02, 0, 0], [0, 6.02, 0], [0, 0, 4.04]], "born_charges_e": [{"site": "Zn", "mean": 2.94, "tensor": [[2.76, 0.23, 0], [-0.23, 2.76, 0], [0, 0, 3.31]]}, {"site": "Co", "mean": 3.29, "tensor": [[3.95, 0, 0], [0, 3.95, 0], [0, 0, 1.97]]}, {"site": "Te", "mean": 5.0, "tensor": [[6.19, 0, 0], [0, 6.19, 0], [0, 0, 2.6]]}, {"site": "O", "mean": -1.87, "tensor": [[-2.11, -0.58, 0.05], [-0.97, -2.19, -0.57], [0.03, -0.58, -1.31]]}], "infrared_active_frequencies_cm-1": [135, 145, 156, 203, 223, 305, 330, 398, 448, 537, 570, 614, 623, 695], "permittivity_that_each_adds": [0.03, 2.15, 1.83, 0.01, 0.06, 0.01, 0.66, 0.02, 2.29, 0.9, 0.14, 0.12, 0.23, 0.12], "other_optical_frequencies_cm-1": [75, 145, 193, 206, 276, 326, 350, 394, 412, 420, 463, 528, 565, 599, 606, 610, 675, 690, 697, 699], "highest_polar_longitudinal_frequency_cm-1": 733}, "structure": {"cell": {"a": 4.941, "c": 8.939}, "sites": [["Zn", "2b", 0, 0, 0], ["Co", "2c", "1/3", "2/3", 0.25], ["Te", "2d", "2/3", "1/3", 0.25], ["O", "12i", 0.0088, 0.3588, 0.135]], "relaxed_in": "r²SCAN+U (U = 2.3 eV on Co)", "starting_structure": "a calculated one from the Alexandria database"}, "ground_state": {"method": "r²SCAN+U", "program": "dft", "energy_above_hull_meV_per_atom": 60, "magnetic_order": "antiferromagnetic"}, "notes_on_the_results": {"notes": ["Of the 8.55 that the ions add to the mean permittivity, 2.29 comes from the vibration at 448 cm⁻¹ (kinetic energy 87% O), 2.15 from that at 145 cm⁻¹ (73% Zn and 19% O) and 1.83 from that at 156 cm⁻¹ (80% Zn and 11% Te). The polar vibrations' mean frequency, weighted by what each adds and taken over inverse squares, is 206 cm⁻¹.", "The lowest optical vibration's kinetic energy is 49% Te, 32% O and 20% Co, and the highest one's 76% O and 15% Co.", "Where the gap without exact exchange is narrow or closed, as it is here, HSE06's electronic permittivity can be far off.", "The structure's symmetry forbids piezoelectricity.", "For comparison, the crystal was relaxed again and calculated wholly in PBEsol, with a U of 3.32 eV on Co. Its volume there is 0.3% smaller. Its gap on the k-mesh is then 0.74 eV. That gives a mean electronic permittivity of 8.29 and a static one of 19.8, with the lowest vibration at 72 cm⁻¹. That relaxation, and any run in PBEsol with phonons or Berry phases, count in this record's times, but not in its values."]}, "run_times": {"this_property": ["r²SCAN+U finite-difference Γ-point phonons with their ground state (36 atoms, 60 k-points, spin-polarised): 44 min on 16 vCPUs (AMD EPYC).", "r²SCAN+U single point with Berry-phase polarisation, 28 runs (36 atoms, 200 k-points, spin-polarised): 67 s to 3.6 min each on 16 vCPUs (AMD EPYC), summing to 86 min.", "HSE06 single point (36 atoms, 24 k-points, spin-polarised): 20 min on 16 vCPUs (AMD EPYC).", "HSE06 DFPT permittivity and Born charges with their ground state (36 atoms, 24 k-points, further k-points of its own for the field's response, spin-polarised): 12 min on 32 vCPUs (AMD EPYC).", "PBEsol+U single point, 2 runs (36 atoms, 24 k-points, spin-polarised): 29 to 37 s each on 4 vCPUs (AMD EPYC).", "PBEsol+U single point, 2 runs (36 atoms, spin-polarised): 25 s (108 k-points) and 29 s (128 k-points) on 16 vCPUs (AMD EPYC).", "PBEsol+U search for the lowest filling of the orbitals (36 atoms, 12 k-points, spin-polarised, light settings): 2.3 min on 4 vCPUs (AMD EPYC).", "PBEsol+U relaxation (36 atoms, 54 k-points, spin-polarised, 6 steps): 30 s on 16 vCPUs (AMD EPYC).", "PBEsol+U single point with band energies, 2 runs (36 atoms, 108 k-points, spin-polarised): 32 s (bands at 32 k-points) and 46 s (bands at 129 k-points) on 16 vCPUs (AMD EPYC).", "PBEsol+U DFPT Γ-point phonons, permittivity and Born charges with their ground state (36 atoms, 108 k-points, further k-points of its own for the field's response, spin-polarised): 14 min on 16 vCPUs (AMD EPYC).", "Together these used 51 vCPU-hours."]}}